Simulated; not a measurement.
{"property": "adsorption energy", "adsorbate": "H2O", "adsorbate_name": "water", "adsorbate_formula": "H2O", "surface": "bare α-MoO₃(010)", "series": ["Adsorption of the hydrides of C, N, O and F on bare α-MoO₃(010), changing the element", "Adsorption of water and the alcohols, ROH, on bare α-MoO₃(010), changing the group R", "Adsorption of OHx on bare α-MoO₃(010), changing the number of H", "Adsorption of oxidants on bare α-MoO₃(010), changing the oxidant", "Adsorption of H2O on bare oxides, changing the oxide"], "definition": "The energy of the slab with one adsorbate, less those of the relaxed clean slab and the free adsorbate, so that a negative one means binding. It has no zero-point, thermal or spin–orbit term.", "method": "Plane-wave PAW DFT, with a dipole correction and Gaussian smearing of 0.01 eV, extrapolated to none. r²SCAN+rVV10 relaxed the slabs at a cutoff of 570 eV with a shifted 2×2 mesh. rev-vdW-DF2, RPBE-D3, HSE06-D3 and ωB97M-V are self-consistent single points on those structures, at 510 eV (570 for ωB97M-V). D3 is the dftd3 library's, with zero damping for RPBE and Becke–Johnson damping for HSE06. The free adsorbate is in a box, at Γ. The DFT code's cutoffs are the middle of a smooth edge, and its single points have its search for lower electronic states. The slab's runs have no spin, and that with the adsorbate was tested for a magnetic state.", "slab": "The slab was cut from the bulk crystal, with one double layer of octahedra, of which the lower Mo and two in three of their O are held. Its cell has 54 O and 18 Mo, and one adsorbate on one side, which is 0.77 per nm².", "search": "The learned potential PET-MAD with D3 proposed poses from 80 starts and 24 further moves. DFT took a few steps in 10 trials, and went on to relax 4. The search was for the whole molecule, and didn't look for its reactions, whose products may lie much lower. Starts were put in contact, so a barrier may lie between the gas and a structure here.", "known_errors": "Against 25 measured energies of small molecules on bare MgO, TiO₂ and ZnO, r²SCAN+rVV10 passed our check. It missed them by 0.12 eV on average (20% of their mean), always binding too strongly, and changes between like cases by 0.08 eV (23%). The other methods' errors in the energies were 9% in rev-vdW-DF2, 17% in RPBE-D3, 24% in HSE06-D3 and 19% in ωB97M-V. In 76 adsorptions of molecules on silicon and, less often, its oxide and nitride, mostly weak ones, the mean differences from our values corrected to CCSD(T) were 8% (0.05 eV) for r²SCAN+rVV10, 10% for rev-vdW-DF2, 12% for ωB97M-V, 15% for RPBE-D3 and 17% for HSE06-D3. In 70 random cases, two searches that were at least as thorough as this one differed by over 0.05 eV in five (by up to 1.2 eV, or about 50%), and in a sixth only one of them found a minimum with the molecule whole. So a lower structure is missed in a few per cent or more. In 25 cases, 1.3 to 2 times the area moved the energy by 0.02 eV on average (1%), and 0.19 at most. In 27 cases on nine crystalline faces, a slab half as thick again moved it by 0.01 eV on average (1%) and 0.08 at most, but on rutile TiO₂(110) the thickness moved it by up to 0.3 eV (12%).", "notes": ["The face's indices are those of the setting Pbnm. The slab is one sheet, which is too thin for a step that removes Mo."], "adsorption_energy_eV": {"r²SCAN+rVV10": -0.37, "rev-vdW-DF2": -0.25, "RPBE-D3": -0.21, "HSE06-D3": -0.25, "ωB97M-V": -0.34}, "agreement": "The 5 functionals agree on the sign. They span 0.16 eV, or 43% of r²SCAN+rVV10's value.", "in_r²SCAN+rVV10": {"geometry": {"about": "A bond here is a distance within 0.4 Å of the sum of two covalent radii, or 0.3 Å with H.", "binding": "No atom of it is within bonding distance of the surface. It donates 1 hydrogen bond.", "hydrogen_bonds_ang": [{"adsorbate O–H···O": 2.22}], "height_of_its_lowest_O_over_the_outermost_O_ang": 0.52, "its_most_changed_bonds_free_and_adsorbed_ang": {"O–H": [[0.96, 0.962], [0.96, 0.961]]}, "largest_move_in_the_slab_but_for_H_ang": {"O": 0.16}, "shortest_distance_to_its_periodic_images_ang": 9.78}, "parts_of_the_energy_eV": {"straining_the_slab": 0.05, "straining_the_adsorbate": 0.01, "joining_the_two_in_those_shapes": -0.43}, "rVV10's_term_within_the_whole_eV": -0.13, "bader_charges_e": {"net_on_the_adsorbate's_atoms": 0.02, "at_its_closest_bonds_before_and_after": {"adsorbate H (which had bonds to 1 O)": [0.57, 0.59], "surface O (which had bonds to 1 Mo)": [-0.7, -0.74]}}, "dipole_of_the_free_adsorbate_debye": 1.84, "shift_of_the_vacuum_level_on_adsorption_eV": -0.41, "vibrations": {"about": "Harmonic and unscaled. The slab is fixed. Modes against the surface are rough, and those under 100 cm⁻¹ aren't listed.", "free_per_cm": [3914, 3808, 1639], "adsorbed_per_cm": [3882, 3777, 1623, 265, 224, 168, 155, 135, 103], "change_of_zero_point_energy_on_adsorption_eV": 0.06}, "structure": {"about": "In Å, from the slab's nearest atom, with z along the outward normal.", "cell_ang": [[11.036, 0.0, 0.0], [0.0, 11.71, 0.0], [0.0, 0.0, 23.0]], "adsorbate": ["O -1.90 -2.04 0.51", "H -2.53 -2.37 1.16", "H -1.24 -1.55 1.00"], "nearest_atoms_of_the_slab": ["O 0.00 0.00 0.00", "O -3.84 -3.96 -0.01", "O 0.09 -4.00 -0.02", "O -3.84 0.03 0.00", "O -0.03 -2.04 -1.86", "O -3.77 -2.03 -1.88", "O -1.90 -0.18 -2.17", "Mo -3.74 -3.77 -1.67", "Mo -0.04 -3.78 -1.66", "O -1.90 -4.06 -2.17", "Mo -0.06 0.13 -1.67", "Mo -3.75 0.13 -1.66"]}}, "orbital_levels_from_the_vacuum_eV": {"about": "A thin slab's edges differ from a thick crystal's, and may be those of either face. An empty level within 1.2 eV of the vacuum is left out.", "r²SCAN+rVV10": {"clean_slab_over_the_whole_zone": {"highest_filled": -8.9, "lowest_empty": -6.58}, "free_adsorbate": {"highest_filled": -7.59}, "clean_slab_on_the_mesh": {"highest_filled": -9.01, "lowest_empty": -6.4}, "with_the_adsorbate_on_the_mesh": {"highest_filled": -8.11, "lowest_empty": -5.98, "shares_of_those_on_the_adsorbate": [0.89, 0.0]}}, "HSE06": {"clean_slab_over_the_whole_zone": {"highest_filled": -9.62, "lowest_empty": -6.35}, "free_adsorbate": {"highest_filled": -8.68}, "clean_slab_on_the_mesh": {"highest_filled": -9.74, "lowest_empty": -6.15}, "with_the_adsorbate_on_the_mesh": {"highest_filled": -9.06, "lowest_empty": -5.73, "shares_of_those_on_the_adsorbate": [0.86, 0.0]}}}, "runs_below": "They are those on the slab with its adsorbate, and any that ran out of memory. The references' had like inputs, and are left out with their warnings. The first steps were stopped after six on purpose, which the DFT code can call a failure.", "run_times": ["search for poses with the learned potential PET-MAD-S 1.6.0 and D3 (75 atoms): 964 s on 16 vCPUs (AMD EPYC).", "r²SCAN+rVV10 first steps from several poses in the DFT code, 3 runs (75 atoms): 322 to 616 s each on 8 vCPUs (AMD EPYC).", "r²SCAN+rVV10 relaxation, 4 runs (75 atoms): 54 to 350 s each on 8 vCPUs (AMD EPYC, Intel Xeon).", "r²SCAN+rVV10 forces at displaced structures, for vibrations, in the DFT code (75 atoms): 1,382 s on 8 vCPUs (AMD EPYC).", "r²SCAN+rVV10 single point (75 atoms): 254 s on 8 vCPUs (AMD EPYC).", "rev-vdW-DF2 and RPBE single points (75 atoms): 90 s on 8 vCPUs (AMD EPYC).", "HSE06 single point (75 atoms): 23 s on one H200.", "ωB97M-V single point (75 atoms): 34 s on one H200."]}